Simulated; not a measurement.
{"formula": "ZnIn2Te4", "space_group": "I-4", "property": "refractive index and optical absorption", "method": {"name": "r²SCAN with spin–orbit coupling, by independent particles, with the shift that would give HSE06's gap without the coupling, and without excitons, local fields or phonons", "program": "dft", "known_error": "In our tests it missed 15 measured gaps of compounds of Tl, Pb or Bi by 0.4 eV on average, mostly too low, and eight refractive indices were 4% too high."}, "notes": ["Each transition is smeared by 0.1 eV, which limits how well an onset is placed.", "The onsets share the error of HSE06's gap. In our tests on 150 semiconductors to which it gave 1 to 4 eV, HSE06 missed the measured gap by 0.3 eV on average, and was up to about 1 eV too narrow in ionic ones.", "The remaining notes are on the crystal's structure and ground state.", "The gap in r²SCAN+rVV10 is typically 20 to 30% too narrow, by our tests.", "With spin–orbit coupling a gap in r²SCAN+rVV10 is usually too narrow, so it needn't be nearer the real one than the gap without."], "caution": "Some of these results are doubtful; see the notes after them.", "values": {"refractive_index_at_long_wavelengths": 2.95, "electronic_permittivity": 8.7, "refractive_index_at_589_nm": 3.5, "refractive_index_at_589_nm_by_polarisation": {"across c": 3.53, "along c": 3.44}, "birefringence_at_long_wavelengths": 0.057, "birefringence_at_589_nm": 0.089, "abbe_number": null, "onset_of_direct_absorption_at_1_per_μm_eV": 1.46, "onset_above_band_gap_eV": 0.0, "onset_of_direct_absorption_at_10_per_μm_eV": 2.35, "direct_absorption_at_589_nm_per_μm": 5.1, "efficiency_of_an_ideal_solar_cell_0.5_μm_thick_by_direct_absorption_percent": 28.0}, "structure": {"cell": {"a": 6.155, "c": 12.347}, "sites": [["Zn", "2a", 0, 0, 0], ["In", "2b", 0, 0, 0.5], ["In", "2c", 0, 0.5, 0.25], ["Te", "8g", 0.2133, 0.2648, 0.8677]], "relaxed_in": "r²SCAN+rVV10", "starting_structure": "a calculated one from the Materials Project"}, "measured": ["The measured band gap is about 1.4 eV, a direct gap, at an unstated temperature, by optical absorption, taken here to be of the form with space group I-4 (Ozaki and Adachi, Physical Review B, 2001).", "A measured gap includes the effects of vibrations and of spin–orbit coupling, which usually narrow it, and an optical one is lower again by the exciton's binding. Where the gap is indirect, a value that isn't said to be direct or indirect may be the lowest direct gap."], "ground_state": {"method": "r²SCAN+rVV10", "program": "dft", "energy_above_hull_meV_per_atom": 0, "magnetic_order": "none"}, "notes_on_the_results": {"notes": ["Every transition is moved up by 0.33 eV, which without the coupling would make the least direct gap 1.73 eV, as in HSE06. The coupling narrows r²SCAN's least direct gap by 0.27 eV, to 1.13 eV, which the shift makes 1.46 eV. It narrows r²SCAN's band gap by 0.27 eV, and the same change turns the 1.73 eV in HSE06 into 1.46 eV.", "The polarisations' onsets lie close together: their spread, from where one reaches 1 per μm to where all do, is 0.04 eV.", "Up to 8 eV, the mean ε₂, smoothed, has peaks of 8.4 at 2.8 eV and 13 at 4.5 eV.", "Light of 589 nm lies above the direct gap, so the index there is the real part of a complex one, which we haven't tested and which can change fast with the wavelength. The mean index rises by 0.4620 from 656 to 486 nm, for an Abbe number of 5.4, which doesn't count, since the crystal absorbs at or near those wavelengths.", "Sunlight (AM1.5G) offers 30.6 mA/cm² above the band gap of 1.46 eV, of which a film 500 nm thick on a mirror, with no reflection at its front, absorbs 26.3. With only the radiative loss of a perfect absorber with that gap, a film's efficiency would be 28.0%.", "Without the coupling, by the same functional and shift, absorption would reach 1 per μm at 1.73 eV, which is at its band gap of 1.73 eV; at 589 nm the absorption would be 3.5 per μm and the index 3.42; a film's efficiency would be 25.4%."]}, "run_times": {"this_property": ["r²SCAN single point, 2 runs (7 atoms): 8 s (36 k-points) and 9 s (200 k-points) on 4 vCPUs (AMD EPYC).", "r²SCAN single point with band energies, 2 runs (7 atoms, 36 k-points): 14 s (bands at 62 k-points) and 18 s (bands at 18 k-points) on 4 vCPUs (AMD EPYC).", "HSE06 single point with band energies (7 atoms, 75 k-points, bands at 3 k-points): 1.8 min on 16 vCPUs (AMD EPYC).", "r²SCAN+SOC single point with band energies (7 atoms, 36 k-points, with a search for the band edges): 43 s on 16 vCPUs (AMD EPYC).", "r²SCAN+SOC single point with independent-particle optics (7 atoms, 128 k-points, 1,024-point k-mesh for the optics, 82 empty bands): 8.2 min on 16 vCPUs (AMD EPYC).", "r²SCAN single point with independent-particle optics (7 atoms, 128 k-points, 1,024-point k-mesh for the optics, 41 empty bands): 37 s on 16 vCPUs (AMD EPYC).", "r²SCAN single point with independent-particle optics (7 atoms, 75 k-points, 41 empty bands): 3.3 min on 4 vCPUs (AMD EPYC).", "Together these used 3.3 vCPU-hours."]}}